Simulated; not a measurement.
{"formula": "Sn3As2Te6", "space_group": "P-3", "property": "Mössbauer parameters", "of": {"nucleus": "119Sn"}, "method": {"name": "r²SCAN+rVV10", "program": "dft", "known_error": "In our tests its isomer shifts missed 27 measured ones by 0.12 mm/s on average, and its splittings were typically a quarter off, and too large for tin(II)."}, "notes": ["The parameters are for atoms at rest. Velocities are for the γ ray of 23.87 keV. The splitting has the sign of eQVzz, for the excited level's tabulated quadrupole moment Q of −132 mb (Stone, IAEA, INDC(NDS)-0833, 2021). A site's number counts its element's sites in the structure's order.", "The isomer shift is against CaSnO₃ or SnO₂, from the density at the nucleus by a straight line that is fitted to the measured shifts of 27 sites. How well it ranks similar crystals hasn't been tested.", "Spin–orbit coupling is left out, which can move the gradients at and beside Sn and Te. In our tests it moved some heavy elements' by next to nothing, and Bi's in Bi₂Se₃ by over half."], "structure": {"cell": {"a": 7.722, "c": 7.027}, "sites": [["Sn", "1a", 0, 0, 0], ["Sn", "2d", "1/3", "2/3", 0.4104], ["As", "2d", "1/3", "2/3", 0.9313], ["Te", "6g", 0.0688, 0.3519, 0.7325]], "relaxed_in": "r²SCAN+rVV10", "starting_structure": "a calculated one from the Alexandria database"}, "values": {"sites": {"Sn1": {"isomer_shift_mm_per_s": 3.59, "quadrupole_splitting_mm_per_s": -0.03, "Vzz_1e21_V_per_m2": 0.3, "asymmetry": 0, "Vzz_axis": "along c"}, "Sn2": {"isomer_shift_mm_per_s": 3.63, "quadrupole_splitting_mm_per_s": -0.18, "Vzz_1e21_V_per_m2": 2.16, "asymmetry": 0, "Vzz_axis": "along c (towards a neighbouring As)"}}, "mean_isomer_shift_mm_per_s": 3.61}, "ground_state": {"method": "r²SCAN+rVV10", "program": "dft", "energy_above_hull_meV_per_atom": 105, "magnetic_order": "none"}, "notes_on_the_results": {"notes": ["By Löwdin's projections, Sn1's valence shell holds 1.87 s and 1.99 p electrons, of which the p orbital along the axis of Vzz holds 0.66 electrons, and the two across it 0.66 each on average; Sn2's valence shell holds 1.90 s and 1.90 p electrons, of which the p orbital along the axis of Vzz holds 0.62 electrons, and the two across it 0.64 each on average. These counts move charge from anions to cations, so they compare only between sites with like neighbours, and to about 0.03 electron. In our tests an imbalance of under 0.2 electron followed the gradient poorly. In a few test crystals an s electron was worth about +3.6 mm/s of shift, and a p electron −0.4.", "The remaining notes are on the crystal's structure and ground state.", "Another structure of this formula, one built by analogy with a form of Ge₃As₂Te₆, in space group R-3m, lies 71 meV per atom below the crystal."]}, "run_times": {"this_property": ["r²SCAN+rVV10 single point with electric field gradients, 2 runs (11 atoms): 14 s (324 k-points) and 24 s (648 k-points) on 16 vCPUs (AMD EPYC).", "r²SCAN+rVV10 single point (11 atoms, 324 k-points): 20 s on 16 vCPUs (AMD EPYC).", "Together these used 15 vCPU-minutes."]}}